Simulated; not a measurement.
{"formula": "PdPtAg2", "space_group": "P6_3/mmc", "property": "relaxed structure and formation energy", "method": {"name": "r²SCAN", "program": "dft", "known_error": "On alloys and other crystals with few anions or none in our tests, it missed measured formation enthalpies by 0.05 eV per atom and volumes by 1.5% on average. Its competing phases and elements may have used any of our builds. Put on one zero, their energies agreed within 0.13 meV per atom in nine of ten, but about one magnetic run in fifty ended in another state."}, "notes": ["A learned potential took the relaxation's first steps, and DFT finished it. No distortion of lower symmetry was looked for, except any that an order of spins or orbitals brings, so the crystal may be unstable against one.", "The values with spin–orbit coupling rest on a further run, with no atom moved. All the others leave it out.", "The hull is built from a list of measured and predicted phases of these elements, in the same method. Most of those were relaxed by a learned potential and then loosely by DFT, which in a few left the potential's cell as it was.", "In our tests the cohesive energies of 22 transition metals missed by 0.4 eV per atom on average, and a compound carries its elements' errors in proportion.", "The states at the Fermi level are averaged over about 0.1 eV.", "The formation energy is relative to fcc Pd (ferromagnetic in r²SCAN, unlike the real metal; the moments lower that metal by about 10 meV per Pd atom), fcc Pt and fcc Ag.", "Our list of phases has no other structure of this formula, so none was compared."], "structure": {"cell": {"a": 2.801, "c": 18.813}, "sites": [["Pd", "2a", 0, 0, 0], ["Pt", "2c", "1/3", "2/3", 0.25], ["Ag", "4f", "1/3", "2/3", 0.6233]], "relaxed_in": "r²SCAN", "before_relaxation": {"source": "a calculated one from the Alexandria database", "space_group": "P6_3/mmc", "cell": {"a": 2.819, "c": 19.164}, "sites": [["Pd", "2a", 0, 0, 0], ["Pt", "2c", "1/3", "2/3", 0.25], ["Ag", "4f", "1/3", "2/3", 0.6236]]}}, "values": {"formation_energy_eV_per_atom": -0.072, "energy_above_hull_meV_per_atom": 7, "cohesive_energy_eV_per_atom": 3.95, "band_gap_eV": 0.0, "states_at_fermi_level_per_eV_per_atom": 0.43, "unenhanced_sommerfeld_coefficient_mJ_per_K2_per_mol_of_atoms": 1.01, "density_g_per_cm3": 13.44, "volume_Å3_per_atom": 15.98, "magnetic_order": "none", "formation_energy_with_spin_orbit_eV_per_atom": -0.065, "band_gap_with_spin_orbit_eV": 0.0, "states_at_fermi_level_with_spin_orbit_per_eV_per_atom": 0.45, "dimensions_of_bonding": 3, "is_polar": false, "nearest_neighbours_Å": {"Ag–Ag": 2.8, "Pd–Pd": 2.8, "Pt–Pt": 2.8}, "neighbours": {"Pd": "6 Pd at 2.80 Å and 6 Ag at 2.83 Å [cuboctahedron]", "Pt": "6 Pt at 2.80 Å and 6 Ag at 2.88 Å [anticuboctahedron]", "Ag": "6 Ag at 2.80 Å, 3 Pd at 2.83 Å and 3 Pt at 2.88 Å [cuboctahedron]"}, "lowest_mixture_of_other_formulas": [{"formula": "PdAg", "space_group": "R-3m", "share_of_atoms": 0.5, "formation_energy_eV_per_atom": -0.076, "structure_is_from": "the Materials Project"}, {"formula": "PtAg", "space_group": "R-3m", "share_of_atoms": 0.5, "formation_energy_eV_per_atom": -0.082, "structure_is_from": "the Materials Project"}], "energy_above_that_mixture_meV_per_atom": 7}, "notes_on_the_results": {"notes": ["No lower state came from starting with parallel or opposed spins. The first, coarse run had moments, which died in the relaxation."]}, "run_times": {"relaxation_and_ground_state": ["The learned potential PET-MAD, first guess at the structure, which DFT may not use (8 atoms): 9 s on 4 vCPUs (AMD EPYC).", "r²SCAN single point, 9 runs (8 atoms): from 10 s (392 k-points, light settings) to 22 s (338 k-points, spin-polarised, light settings) on 4 vCPUs (AMD EPYC), summing to 2.3 min.", "r²SCAN single point, 3 runs (spin-polarised, light settings): from 18 s (16 atoms, 196 k-points) to 58 s (32 atoms, 96 k-points) on 16 vCPUs (AMD EPYC), summing to 98 s.", "r²SCAN relaxation, 2 runs (8 atoms, 338 k-points, spin-polarised, 6 steps): 15 to 17 s each on 16 vCPUs (AMD EPYC).", "r²SCAN single point with band energies (8 atoms, 588 k-points, bands at 183 k-points): 8 s on 16 vCPUs (AMD EPYC).", "r²SCAN single point with density of states (8 atoms, 200 k-points, 1,600-point k-mesh for the density of states): 17 s on 4 vCPUs (AMD EPYC).", "r²SCAN+SOC single point with density of states (8 atoms, 200 k-points, 1,600-point k-mesh for the density of states): 24 s on 16 vCPUs (AMD EPYC).", "Together these used 54 vCPU-minutes."]}}